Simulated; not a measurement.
{"formula": "C5H3NOS", "space_group": "P2_1/c", "property": "electric field gradients and quadrupole couplings", "method": {"name": "r²SCAN+rVV10", "program": "dft", "known_error": "In our tests on 74 crystals, 83 quadrupole couplings of various elements lay typically 10% from the measured ones, and within 25% four times in five, though small ones can be far off."}, "notes": ["The gradients are for atoms at rest. Vzz is the tensor's principal value of largest size. A coupling is the size of eQVzz/h, for the isotope's tabulated quadrupole moment Q (Stone, IAEA, INDC(NDS)-0833, 2021). A site's number counts its element's sites in the structure's order.", "Our tests had no ²H, and no ¹⁴N in a molecule. Where water or a CH₃, NH₃ or NH₄ group turns, a measured coupling is an average, and can be far smaller.", "The remaining notes are on the crystal's structure and ground state.", "In a crystal of molecules, the gap in r²SCAN+rVV10 was typically 35 to 45% narrower than by G₀W₀ in our tests."], "caution": "Some of these results are doubtful; see the notes after them.", "values": {"sites": {"C1": {"Vzz_1e21_V_per_m2": -1.78, "asymmetry": 0.84}, "C2": {"Vzz_1e21_V_per_m2": 1.68, "asymmetry": 0.06}, "C3": {"Vzz_1e21_V_per_m2": -2.61, "asymmetry": 0.15}, "C4": {"Vzz_1e21_V_per_m2": -3.62, "asymmetry": 0.1}, "C5": {"Vzz_1e21_V_per_m2": 1.85, "asymmetry": 0.3}, "H1": {"Vzz_1e21_V_per_m2": 2.96, "asymmetry": 0.08, "isotope": "2H", "quadrupole_coupling_size_MHz": 0.205, "highest_NQR_line_MHz": 0.158}, "H2": {"Vzz_1e21_V_per_m2": 3.13, "asymmetry": 0.17, "isotope": "2H", "quadrupole_coupling_size_MHz": 0.216, "highest_NQR_line_MHz": 0.171}, "H3": {"Vzz_1e21_V_per_m2": 2.92, "asymmetry": 0.07, "isotope": "2H", "quadrupole_coupling_size_MHz": 0.202, "highest_NQR_line_MHz": 0.155}, "O": {"Vzz_1e21_V_per_m2": 15.2, "asymmetry": 0.72, "isotope": "17O", "quadrupole_coupling_size_MHz": 9.4, "highest_NQR_line_MHz": 2.6}, "N": {"Vzz_1e21_V_per_m2": -6.54, "asymmetry": 0.46, "Vzz_axis": "along b (towards a neighbouring C)", "isotope": "14N", "quadrupole_coupling_size_MHz": 3.23, "highest_NQR_line_MHz": 2.79}, "S": {"Vzz_1e21_V_per_m2": 17.3, "asymmetry": 0.58, "isotope": "33S", "quadrupole_coupling_size_MHz": 29.0, "highest_NQR_line_MHz": 15.3}}}, "structure": {"cell": {"a": 7.378, "b": 8.233, "c": 10.589, "beta": 124.04}, "sites": [["C", "4e", 0.2188, 0.1655, 0.4302], ["C", "4e", 0.2489, 0.6163, 0.0153], ["C", "4e", 0.2574, 0.1546, 0.5735], ["C", "4e", 0.2581, 0.7144, 0.5263], ["C", "4e", 0.2757, 0.5071, 0.1233], ["H", "4e", 0.2025, 0.2266, 0.8669], ["H", "4e", 0.2671, 0.1169, 0.1109], ["H", "4e", 0.3078, 0.5413, 0.2326], ["O", "4e", 0.2772, 0.2201, 0.1617], ["N", "4e", 0.2648, 0.5739, 0.534], ["S", "4e", 0.2032, 0.5207, 0.855]], "relaxed_in": "r²SCAN+rVV10", "starting_structure": "a measured one from the Crystallography Open Database"}, "ground_state": {"method": "r²SCAN+rVV10", "program": "dft", "energy_above_hull_meV_per_atom": 338, "magnetic_order": "none"}, "notes_on_the_results": {"notes": ["By Löwdin's projections, N's p orbital along the axis of Vzz holds 1.46 electrons, and the two across it 1.15 each on average. These counts move charge from anions to cations, so they compare only between sites with like neighbours, and to about 0.03 electron. In our tests such counts followed large changes of a gradient, but not always those of about 10%.", "Where the asymmetry is near 1, Vzz's sign and axis say little."]}, "run_times": {"this_property": ["r²SCAN+rVV10 single point with electric field gradients (44 atoms, 72 k-points): 13 s on 16 vCPUs (AMD EPYC).", "r²SCAN+rVV10 single point (44 atoms, 72 k-points): 44 s on 16 vCPUs (Intel Xeon).", "Together these used 15 vCPU-minutes."]}}